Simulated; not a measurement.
{"formula": "CuAuSi", "space_group": "Fmmm", "property": "Bader charges", "method": {"name": "r²SCAN, with Bader's analysis of the density", "program": "our DFT code", "known_error": "In our tests on over 100 crystals, our DFT code's and VASP's mean charges of an element differed by 0.01 e in the median, and by about 0.3 e at most, in perchlorates, where our DFT code's match a calculation with all the electrons."}, "notes": ["A Bader charge is not an oxidation state: in a salt it's usually smaller, and in an alloy it also counts how the atoms share the space.", "Our own script averages the atoms' charges, and gives any maximum of the density on a bond between two like atoms of a non-metal or metalloid to those atoms.", "Electrons between the atoms, as in an electride, count as an atom's unless the density has a maximum there.", "The values leave out spin–orbit coupling."], "structure": {"cell": {"a": 4.69, "b": 6.826, "c": 11.856}, "sites": [["Cu", "8e", 0.25, 0.25, 0], ["Au", "8i", 0, 0, 0.1776], ["Si", "8i", 0, 0, 0.3917]], "relaxed_in": "r²SCAN", "starting_structure": "a calculated one from the Alexandria database"}, "values": {"mean_charges_e": {"Cu": 0.01, "Au": -0.51, "Si": 0.5}, "mean_basin_volumes_Å3": {"Cu": 12.1, "Au": 22.3, "Si": 13.0}}, "ground_state": {"method": "r²SCAN", "program": "our DFT code", "energy_above_hull_meV_per_atom": 36, "magnetic_order": "none"}, "run_times": {"this_property": ["Our DFT code, r²SCAN single point with Bader charges (6 atoms, 1,008 k-points): 25 s on 4 vCPUs (AMD EPYC)."]}}